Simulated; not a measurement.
{"fragment": "O2", "formula": "O2", "face": "Co(0001)", "about": "Part of a network of reactions for the thermal atomic layer deposition of Co on itself. The slab was cut from the crystal at rev-vdW-DF2's lattice (a = 2.478, c = 4.003 Å), and is 6.0 Å thick, with its lowest 50% of atoms held. It's a magnet in rev-vdW-DF2, with up to 1.7 μB on an atom, and the learned potentials that proposed its structures take no spin. In rev-vdW-DF2's tests of this slab with Cl, CO and an adatom, a finer k-mesh than the energies' moved an energy of adsorption by up to 0.02 eV (1.2%), a wider cell (where the site was the same) by 0.01 eV (0.7%), and more held layers by 0.02 eV (0.9%), where the percentages are of those energies' mean size. r²SCAN+rVV10 makes the clean slab a stronger magnet than rev-vdW-DF2 does (1.80 μB an atom against 1.67), and can stand apart on it: counted from CH₄ and H₂, it puts a C atom 0.67 eV higher, against at most 0.13 on the pure metals without spin.", "method": "Plane-wave PAW DFT. rev-vdW-DF2 made the structures and vibrations, from starts that learned potentials proposed, and r²SCAN+rVV10, optB88-vdW and RPBE are single points on those structures. optB88-vdW is close kin to rev-vdW-DF2, so their agreement shows little, and RPBE has no dispersion, so it binds large fragments too weakly. A star marks what is adsorbed. Each fragment is alone in its cell on a clean face, where a film that grows is crowded and rough. Energies are electronic, with no zero-point energy unless they say so. The slab is Co64, with its lowest 32 atoms held, in a cell of 0.85 nm² by 22.5 Å, with a dipole correction. Its k-mesh is 2×2 shifted for structures and 3×3 shifted for energies, which are extrapolated from a Gaussian smearing of 0.2 eV. Each energy had a search for lower electronic states. rev-vdW-DF2's also tested for a magnet, and the other methods have spin only where it found one. Free molecules and solids were relaxed in rev-vdW-DF2 too, in cells and meshes of their own, and each method has one cutoff for them and the slab. Atoms count as bonded within 1.22 times the sum of their covalent radii plus 0.1 Å, and hollows of different stacking aren't told apart. Wavenumbers are with the slab held still, so by the reduced mass the stretch of a bond to one of its atoms is too low, by up to about half where that atom is much the lighter.", "search": "The learned potential PET-MAD relaxed 40 starts, which were made by bringing the free molecule down onto the face, and as that could put its centre on the slab, 24 more that were docked. It then tried 16 changes to the lowest. Another learned potential relaxed 48 more starts. DFT relaxed 4 of the proposed structures.", "known_errors": ["Against 9 binding energies of H, O and small molecules on Ru, Rh and Ir, derived from measurements, the mean absolute error was 0.33 eV (29% of the mean size) in rev-vdW-DF2, 0.49 (43%) in r²SCAN+rVV10, 0.33 (29%) in optB88-vdW and 0.29 (25%) in RPBE. In rev-vdW-DF2, all of them were too strong. RPBE's error is mostly that of NH₃ and two alkanes, which it binds too weakly or not at all. In rev-vdW-DF2, 7 differences between them of over 0.2 eV (0.61 on average) were 25% off, and 100% had the right sign. So rev-vdW-DF2 missed our pass mark (0.2 eV and 25%, with differences under 50% off and 85% right in sign). Trends between faces are barely tested. No measured case had a halogen, a precursor or a large ligand, or was on Mo or a compound.", "A random 75 early fragments were searched again, about three times as hard and from another seed. In rev-vdW-DF2 that found a state over 0.1 eV lower (3% of a mean formation energy) in 6 of them, by at most 0.8 eV. The larger ones among them had had about 50 to 65 starts on PET-MAD, where later ones have 112."], "first_starts_that_became_something_else_on_PET-MAD": {"2 O*": 31}, "adsorption_energy_eV": {"reaction": "O2(g) → O2*", "unpaired_electrons_in_the_gas": 2, "rev-vdW-DF2": -0.83, "r²SCAN+rVV10": -0.85, "optB88-vdW": -0.87, "RPBE": -0.15, "range": "0.72 eV, 107% of their mean size (0.04 eV without RPBE)", "signs": "agree"}, "formation_energy_eV": {"reaction": "2 H2O(g) → O2* + 2 H2(g)", "rev-vdW-DF2": 4.02, "r²SCAN+rVV10": 4.12, "optB88-vdW": 3.9, "RPBE": 4.57, "range": "0.67 eV, 16% of their mean size (0.22 eV without RPBE)", "signs": "agree"}, "desorption": {"about": "Whole, by detailed balance with an ideal gas, assuming that every collision sticks with no barrier, on 15 sites a nm². It may react sooner. The adsorbate's atoms vibrate harmonically on a rigid slab, with imaginary modes and those under 50 cm⁻¹ raised to that, which understates the entropy of what is loosely bound.", "°C": [200, 300, 400], "rev-vdW-DF2_zero_point_change_on_adsorbing_eV": 0.03, "free_energy_of_adsorption_at_10_Pa_eV": {"rev-vdW-DF2": [0.31, 0.54, 0.77], "r²SCAN+rVV10": [0.29, 0.52, 0.75], "optB88-vdW": [0.26, 0.49, 0.72]}, "log10_rate_constant_per_s": {"rev-vdW-DF2": [7.4, 8.8, 9.8], "r²SCAN+rVV10": [7.2, 8.7, 9.7], "optB88-vdW": [7.0, 8.5, 9.5], "range": [0.4, 0.3, 0.3]}, "unbound_at_this_structure_or_too_weakly_bound_for_a_rate_in": ["RPBE"]}, "in_rev-vdW-DF2": {"bonded": "O to 3 Co", "bonds_to_the_slab_Å": {"O2–Co(s)": [1.95, 1.95, 1.96]}, "own_bonds_Å": {"O1–O2": 1.34}, "bader_charge_e": -0.77, "bader_charges_e": {"O1": -0.23, "O2": -0.54}, "work_function_eV": {"clean": 5.21, "with_it": 5.78}, "d_band_centre_of_the_bonded_atoms_when_clean_eV": -1.39, "moment_of_the_cell_μB": {"clean": 106.89, "with_it": 106.34}, "largest_move_of_a_slab_atom_Å": 0.09, "wavenumbers_cm-1": "85 85 260 276 280 969", "structure_Å": "O1 0.00 0.00 2.71; O2 0.00 0.00 1.37; Co(s) -0.01 -1.46 0.08; Co(s) -1.28 0.74 0.09; Co(s) 1.26 0.74 0.08"}, "doubts": ["Some of these results are doubtful; see the notes after them."], "notes_on_the_results": {"doubts": ["It changes the cell's moment by -0.5 μB in rev-vdW-DF2, but by +1.5 in r²SCAN+rVV10, so their magnetic states may differ.", "In DFT 3 of its 4 starts didn't stay whole, and the lowest of those became 2 O*, so this minimum may be a high and short-lived one, whose energy is no guide to how strongly the face binds it."]}, "run_times": ["a search for a fragment's poses with the learned potential PET-MAD (66 atoms): 321 s on 16 vCPUs (AMD EPYC).", "relaxations with a learned potential, and not DFT (66 atoms): 6 s on one shared H100.", "rev-vdW-DF2 relaxation of a slab, 5 runs (64 to 66 atoms): 82 to 553 s each on 16 vCPUs (AMD EPYC, AMD EPYC 9755, Intel Xeon).", "rev-vdW-DF2 single point on a slab, with a search for lower electronic states, 3 runs (64 to 66 atoms): 138 to 559 s each on 16 vCPUs (Intel Xeon).", "r²SCAN+rVV10 single point on a slab, with a search for lower electronic states, 2 runs (64 to 66 atoms): 241 to 327 s each on 16 vCPUs (AMD EPYC).", "optB88-vdW single point on a slab, with a search for lower electronic states, 2 runs (64 to 66 atoms): 277 to 377 s each on 16 vCPUs (AMD EPYC, Intel Xeon).", "RPBE single point on a slab, with a search for lower electronic states, 2 runs (64 to 66 atoms): 124 to 260 s each on 16 vCPUs (AMD EPYC).", "rev-vdW-DF2 force constants of an adsorbate by finite differences in the DFT code (66 atoms): 257 s on 16 vCPUs (AMD EPYC)."]}